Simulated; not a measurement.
{"formula": "Sr2CaSnN", "space_group": "P4/mmm", "property": "electric field gradients and quadrupole couplings", "method": {"name": "r²SCAN+rVV10", "program": "dft", "known_error": "In our tests on 74 crystals, 83 quadrupole couplings of various elements lay typically 10% from the measured ones, and within 25% four times in five, though small ones can be far off."}, "notes": ["The gradients are for atoms at rest. Vzz is the tensor's principal value of largest size. A coupling is the size of eQVzz/h, for the isotope's tabulated quadrupole moment Q (Stone, IAEA, INDC(NDS)-0833, 2021).", "Spin–orbit coupling is left out, which can move the gradients at and beside Sn. In our tests it moved some heavy elements' by next to nothing, and Bi's in Bi₂Se₃ by over half."], "caution": "Some of these results are doubtful; see the notes after them.", "structure": {"cell": {"a": 5.26, "c": 4.806}, "sites": [["Sr", "2e", 0, 0.5, 0.5], ["Ca", "1a", 0, 0, 0], ["Sn", "1c", 0.5, 0.5, 0], ["N", "1b", 0, 0, 0.5]], "relaxed_in": "r²SCAN+rVV10", "starting_structure": "a calculated one from the Alexandria database"}, "values": {"sites": {"Sr": {"Vzz_1e21_V_per_m2": -14.8, "asymmetry": 0.07, "isotope": "87Sr", "quadrupole_coupling_size_MHz": 109, "highest_NQR_line_MHz": 18.1}, "Ca": {"Vzz_1e21_V_per_m2": -10.6, "asymmetry": 0.0, "isotope": "43Ca", "quadrupole_coupling_size_MHz": 10.5, "highest_NQR_line_MHz": 2.24}, "Sn": {"Vzz_1e21_V_per_m2": 13.6, "asymmetry": 0.0}, "N": {"Vzz_1e21_V_per_m2": -0.86, "asymmetry": 0.0, "Vzz_axis": "along c (towards a neighbouring Ca)", "isotope": "14N", "quadrupole_coupling_size_MHz": 0.427, "highest_NQR_line_MHz": 0.32}}}, "ground_state": {"method": "r²SCAN+rVV10", "program": "dft", "energy_above_hull_meV_per_atom": 28, "magnetic_order": "none"}, "notes_on_the_results": {"notes": ["By Löwdin's projections, N's p orbital along the axis of Vzz holds 1.44 electrons, and the two across it 1.41 each on average. These counts move charge from anions to cations, so they compare only between sites with like neighbours, and to about 0.03 electron. In our tests an imbalance of under 0.2 electron followed the gradient poorly.", "At Sr, Ca and Sn, a coarser mesh of k-points may change the gradient by up to a quarter, or by 0.04 × 10²¹ V/m² where it is small."]}, "run_times": {"this_property": ["r²SCAN+rVV10 single point with electric field gradients (5 atoms, 2,904 k-points): 9 s on 16 vCPUs (AMD EPYC).", "r²SCAN+rVV10 single point with electric field gradients (5 atoms, 1,296 k-points): 13 s on 4 vCPUs (AMD EPYC).", "r²SCAN+rVV10 single point (5 atoms, 640 k-points): 12 s on 4 vCPUs (AMD EPYC).", "Together these used 4.1 vCPU-minutes."]}}